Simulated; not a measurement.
{"material": "amorphous Al₅₄Y₃₁Si₁₅ oxide", "family": "amorphous high-κ oxides", "design": {"base": "Al", "second": "Y", "second_percent": 31, "third": "Si", "third_percent": 15, "fourth": null, "fourth_percent": 0, "nitrogen": 0}, "nominal_atomic_percent": {"Al": 20.97, "O": 61.17, "Si": 5.83, "Y": 12.04}, "method": "One cell of this glass, which learned potentials quenched from the melt and DFT then relaxed. One cell's values scatter about the glass's. Springs kept the hot anions from pairing. So fast a quench leaves more disorder than a real glass has, and the composition may really crystallise or unmix. VASP then calculated the cells in r²SCAN+rVV10 at one k-point, without spin. A cell counts as relaxed if no force is over 0.15 eV/Å. A learned potential proposes how the ions follow a strain or a field, and directions in which it slides are pinned. That can leave one cell's modulus a fifth too high. The moduli are Voigt's averages, an upper bound. Neighbours are counted within 1.32 times the cation's usual distance to its three nearest anions, and their means are over the cations. The mean bond length averages each kind of bond's median. The formation energy is from the elements' crystals and molecules, whose runs had their own cutoff and k-meshes, with no correction. The electrons' responses are plain r²SCAN's. The spectrum is of independent electrons on a finer mesh, with the empty bands raised by HSE06's shift. Tauc's line is fitted where α is 30,000 to 200,000 per cm, and no gap is given where it ends well below the cells' lowest transitions. The index is at 633 nm, from ε∞ in a finite field, with that spectrum's dispersion.", "check_against_measurements": {"summary": "Against measurements on dense films and bulk glasses of oxides and oxynitrides, this method's mean error, and its root-mean-square error in a change, were: density 1% low and 5% (45 cases); Young's modulus 18% low and 21% (29 cases); index 1% high and 3% (34 cases); dielectric constant κ 3% low and 37% (76 cases); Tauc gap 13% low and 23% (31 cases, and 1 with no value). Over amorphous materials of all sorts, they were 1% high and 2% for 50 bond lengths, and 1% high and 13% for 53 coordination numbers. No formation energy or thermal conductivity was compared.", "properties": {"density": {"bar": "met", "least_change_taken_as_resolved": "12%"}, "Young's modulus": {"bar": "missed, with an error in a change of 21% (23% among films), against a bar of 11% and 64% for predicting no change", "least_change_taken_as_resolved": "26%"}, "refractive index": {"bar": "missed, with an error in a change of 4.1% among films, against a bar of 3.5% and 19% for predicting no change", "least_change_taken_as_resolved": "7%"}, "dielectric constant κ": {"bar": "missed, with an error in a change of 37% (45% among films), against a bar of 15% and 90% for predicting no change", "least_change_taken_as_resolved": "57%"}, "Tauc gap": {"bar": "missed, with an error in a change of 23%, against a bar of 9% and 39% for predicting no change", "least_change_taken_as_resolved": "26%"}, "mean bond length": {"bar": "missed, with an error in a change of 2.7% among films, against a bar of 2% and 22% for predicting no change", "least_change_taken_as_resolved": "4%"}, "mean coordination number": {"bar": "missed, with an error in a change of 13% (15% among films), against a bar of 10% and 69% for predicting no change", "least_change_taken_as_resolved": "17%"}}}, "atoms_in_the_cell": {"Al": 22, "O": 63, "Si": 6, "Y": 12}, "density_g_per_cm3": 3.747, "youngs_modulus_gpa": 119.757, "mean_coordination": 5.175, "mean_bond_length_angstrom": 1.995, "formation_energy_ev_per_atom": -3.37, "static_dielectric_constant": 10.57, "refractive_index": 1.751, "tauc_gap_ev": 5.828, "bulk_modulus_gpa": 97.152, "shear_modulus_gpa": 46.254, "electronic_dielectric_constant": 3.009, "hse06_gap_between_levels_at_gamma_ev": 5.364, "failures": [], "structure_from_the_learned_potential": {"cubic_cell_side_angstrom": 10.803, "positions_angstrom": {"Al": [[1.929, 5.639, 2.16], [10.156, 8.975, 4.606], [2.099, 9.914, 10.399], [0.515, 2.883, 2.205], [4.599, 0.202, 0.852], [7.508, 5.101, 4.695], [7.594, 6.802, 10.534], [2.061, 8.253, 2.171], [10.175, 6.596, 8.872], [6.31, 8.523, 1.491], [9.899, 6.156, 5.854], [2.479, 7.151, 8.476], [6.627, 6.383, 7.042], [4.179, 7.687, 0.002], [9.003, 9.393, 9.957], [3.665, 2.263, 2.505], [8.679, 2.387, 9.707], [8.103, 4.748, 8.297], [7.364, 4.043, 1.382], [4.599, 0.187, 4.29], [1.654, 6.397, 5.347], [8.624, 8.635, 7.197]], "O": [[6.964, 8.098, 7.017], [2.783, 8.41, 9.727], [4.113, 2.275, 0.831], [4.85, 9.566, 5.214], [9.022, 1.62, 6.445], [10.107, 2.155, 3.261], [9.987, 10.071, 3.106], [9.034, 7.944, 3.433], [3.193, 4.559, 1.326], [5.483, 5.074, 7.347], [2.017, 2.39, 3.018], [9.402, 9.862, 0.81], [8.739, 9.298, 5.599], [0.475, 4.576, 2.07], [8.265, 5.374, 0.568], [9.47, 9.713, 8.273], [7.166, 5.079, 2.922], [5.682, 4.381, 0.934], [5.708, 7.823, 2.979], [2.472, 7.344, 6.694], [3.44, 0.199, 10.353], [2.561, 5.717, 3.933], [2.268, 8.976, 3.737], [7.596, 3.113, 8.546], [6.098, 1.099, 4.604], [0.539, 10.158, 5.39], [4.223, 0.544, 2.578], [7.385, 9.879, 2.495], [4.808, 9.235, 0.803], [0.377, 1.768, 0.86], [0.535, 5.11, 6.108], [0.955, 2.473, 6.406], [2.347, 10.798, 7.56], [5.951, 0.537, 8.524], [8.476, 2.853, 0.558], [4.692, 3.162, 3.684], [7.184, 9.278, 9.92], [7.088, 3.38, 5.041], [6.361, 6.354, 5.168], [9.704, 7.217, 7.278], [8.174, 5.247, 6.566], [10.347, 2.239, 9.125], [6.226, 0.658, 0.389], [8.015, 7.835, 1.291], [1.076, 6.264, 8.932], [3.031, 0.78, 4.834], [9.282, 7.595, 9.961], [5.84, 7.063, 0.344], [9.752, 4.878, 8.798], [1.955, 2.489, 9.511], [7.026, 2.491, 2.519], [0.748, 0.036, 9.71], [3.26, 7.083, 1.482], [1.742, 9.73, 1.295], [4.615, 2.245, 6.752], [2.963, 4.424, 7.421], [7.25, 6.155, 8.86], [4.361, 3.78, 9.534], [0.183, 7.373, 4.996], [3.911, 6.308, 9.123], [0.784, 7.048, 2.037], [8.329, 0.675, 9.82], [9.286, 5.232, 4.403]], "Si": [[6.8, 0.049, 9.814], [4.242, 4.901, 8.315], [6.246, 2.562, 3.908], [0.728, 1.616, 10.097], [8.84, 9.073, 2.194], [4.298, 3.81, 0.367]], "Y": [[3.718, 1.341, 8.545], [0.034, 0.433, 7.28], [9.526, 6.103, 2.261], [1.292, 0.109, 3.287], [6.814, 1.809, 6.861], [5.027, 5.893, 2.695], [6.733, 8.554, 4.748], [9.95, 3.069, 5.232], [8.588, 1.033, 1.778], [3.006, 2.908, 5.555], [2.702, 9.474, 5.893], [0.905, 4.029, 8.158]]}}, "structure_relaxed_by_dft": {"cubic_cell_side_angstrom": 10.793, "positions_angstrom": {"Al": [[1.925, 5.631, 2.151], [10.157, 8.966, 4.601], [2.1, 9.899, 10.386], [0.509, 2.886, 2.206], [4.585, 0.216, 0.852], [7.505, 5.094, 4.698], [7.583, 6.8, 10.518], [2.072, 8.248, 2.173], [10.162, 6.588, 8.863], [6.31, 8.518, 1.48], [9.901, 6.155, 5.842], [2.484, 7.138, 8.476], [6.614, 6.383, 7.026], [4.182, 7.679, 0.012], [9.004, 9.398, 9.944], [3.651, 2.267, 2.511], [8.666, 2.378, 9.692], [8.08, 4.743, 8.284], [7.349, 4.035, 1.38], [4.591, 0.184, 4.285], [1.667, 6.388, 5.344], [8.612, 8.628, 7.188]], "O": [[6.948, 8.1, 7.0], [2.789, 8.392, 9.727], [4.103, 2.263, 0.835], [4.845, 9.548, 5.201], [9.004, 1.63, 6.443], [10.087, 2.158, 3.258], [9.986, 10.062, 3.105], [9.035, 7.937, 3.436], [3.157, 4.541, 1.301], [5.488, 5.061, 7.337], [2.005, 2.404, 3.036], [9.4, 9.859, 0.807], [8.738, 9.297, 5.594], [0.462, 4.576, 2.047], [8.248, 5.367, 0.563], [9.467, 9.702, 8.257], [7.164, 5.062, 2.925], [5.661, 4.376, 0.948], [5.713, 7.807, 2.968], [2.485, 7.329, 6.692], [3.434, 0.201, 10.335], [2.563, 5.686, 3.93], [2.281, 8.964, 3.741], [7.574, 3.11, 8.544], [6.088, 1.095, 4.598], [0.546, 10.158, 5.375], [4.209, 0.548, 2.581], [7.378, 9.869, 2.492], [4.802, 9.235, 0.811], [0.381, 1.76, 0.87], [0.545, 5.108, 6.105], [0.944, 2.474, 6.406], [2.335, 0.004, 7.555], [5.943, 0.52, 8.499], [8.458, 2.844, 0.554], [4.689, 3.171, 3.676], [7.18, 9.263, 9.917], [7.08, 3.376, 5.037], [6.343, 6.345, 5.152], [9.682, 7.204, 7.269], [8.158, 5.242, 6.55], [10.334, 2.234, 9.123], [6.213, 0.665, 0.379], [8.014, 7.826, 1.294], [1.073, 6.26, 8.929], [3.028, 0.782, 4.833], [9.275, 7.593, 9.952], [5.844, 7.069, 0.328], [9.733, 4.869, 8.78], [1.956, 2.485, 9.508], [7.018, 2.484, 2.514], [0.742, 0.025, 9.708], [3.268, 7.068, 1.492], [1.757, 9.723, 1.298], [4.609, 2.251, 6.735], [2.96, 4.408, 7.416], [7.246, 6.162, 8.842], [4.371, 3.76, 9.521], [0.2, 7.376, 5.005], [3.909, 6.287, 9.117], [0.791, 7.049, 2.044], [8.32, 0.663, 9.794], [9.284, 5.233, 4.397]], "Si": [[6.788, 0.044, 9.798], [4.245, 4.883, 8.305], [6.238, 2.561, 3.903], [0.727, 1.605, 10.093], [8.841, 9.064, 2.19], [4.285, 3.801, 0.365]], "Y": [[3.717, 1.346, 8.53], [0.035, 0.445, 7.257], [9.513, 6.098, 2.249], [1.299, 0.112, 3.285], [6.795, 1.81, 6.851], [5.016, 5.879, 2.746], [6.733, 8.558, 4.728], [9.931, 3.073, 5.23], [8.593, 1.035, 1.794], [2.983, 2.915, 5.544], [2.705, 9.465, 5.897], [0.902, 4.02, 8.161]]}}, "run_times": ["melt and quench on the learned potential PET-MAD-S 1.6 (with VASP's single points, to correct its pressure), 6 runs (98 to 103 atoms): 5,229 to 5,602 s each on 4 vCPUs (AMD EPYC).", "r²SCAN+rVV10 relaxation in VASP, 6 runs (98 to 103 atoms): 229 to 615 s each on 16 vCPUs (AMD EPYC, Intel Xeon).", "r²SCAN response to a field in VASP, 4 runs (98 to 103 atoms): 617 to 1,925 s each on 16 vCPUs (AMD EPYC, Intel Xeon).", "r²SCAN+rVV10 force constants in VASP, 4 runs (98 to 103 atoms): 399 to 804 s each on 16 vCPUs (AMD EPYC).", "r²SCAN+rVV10 elastic constants in VASP, 6 runs (98 to 103 atoms): 697 to 1,077 s each on 16 vCPUs (AMD EPYC, Intel Xeon).", "HSE06 levels in VASP, 4 runs (98 to 103 atoms): 125 to 216 s each on 16 vCPUs (AMD EPYC, Intel Xeon).", "r²SCAN optical spectrum in VASP, 4 runs (98 to 103 atoms): 670 to 828 s each on 16 vCPUs (AMD EPYC)."]}